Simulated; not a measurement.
{"series": "Loss of OEt from In(OEt)Z2 as a radical, in the gas", "what_changes": "the ligand Z, which stays", "about": "These values are gathered from the members' own records, and the series may have further members that aren't given here. A pair of members is compared in the methods that have both. The methods disagree on it if two put it in opposite orders, each by more than any stated margin, and it's otherwise too close to tell if one is within that margin. Signs are counted likewise. A percentage is null where the mean size is within the margin. Agreement between methods doesn't show that they're right.", "quantities": [{"quantity": "the reaction's enthalpy at 298 K, in kJ/mol", "methods_and_checks": ["Single points, in Gaussian bases, on PBE0-D3(BJ) structures, with shared vibrational and spin–orbit terms. CCSD(T) is in a triple-zeta basis, with MP2's correction to quadruple zeta. A member may never have been made. The check that follows covers only the members that are marked as within it. On 36 measured main-group bond enthalpies (nearly all to H, halogens or alkyls, and none of them to Ga or In), ωB97M-V is off by a mean of 10 kJ/mol (3.1%), and passes the marks that were set beforehand."], "members": [{"member": "InH2(OEt) (Z = H)", "ωB97M-V": 323.7, "PBE0-D3(BJ)": 307.0, "r²SCAN-D4": 305.7, "ωB97M(2)": 333.9, "CCSD(T)": 336.1}, {"member": "InCl2(OEt) (Z = Cl)", "ωB97M-V": 281.3, "PBE0-D3(BJ)": 262.3, "r²SCAN-D4": 260.5, "ωB97M(2)": 292.0, "CCSD(T)": 293.5}, {"member": "In(OEt)3 (Z = OEt, ethoxo)", "ωB97M-V": 286.6, "PBE0-D3(BJ)": 262.9, "r²SCAN-D4": 256.5, "ωB97M(2)": 296.2, "CCSD(T)": 300.5}], "agreement": {"margin": 4.0, "all methods": {"on_each_member's_sign": {"agree": 3, "disagree": 0}, "on_each_pair's_order": {"agree": 2, "disagree": 0, "too_close_to_tell": 1}}, "PBE0-D3(BJ) against ωB97M-V": {"on_each_member's_sign": {"agree": 3, "disagree": 0}, "on_each_pair's_order": {"agree": 2, "disagree": 0, "too_close_to_tell": 1}, "mean_difference": -19.8, "mean_absolute_difference_as_percent_of_the_mean_size": 6.7, "mean_absolute_difference_in_changes_between_members_as_percent_of_their_mean_size": 16.5}, "r²SCAN-D4 against ωB97M-V": {"on_each_member's_sign": {"agree": 3, "disagree": 0}, "on_each_pair's_order": {"agree": 2, "disagree": 0, "too_close_to_tell": 1}, "mean_difference": -23.0, "mean_absolute_difference_as_percent_of_the_mean_size": 7.7, "mean_absolute_difference_in_changes_between_members_as_percent_of_their_mean_size": 28.5}, "ωB97M(2) against ωB97M-V": {"on_each_member's_sign": {"agree": 3, "disagree": 0}, "on_each_pair's_order": {"agree": 3, "disagree": 0}, "mean_difference": 10.2, "mean_absolute_difference_as_percent_of_the_mean_size": 3.4, "mean_absolute_difference_in_changes_between_members_as_percent_of_their_mean_size": 2.6}, "CCSD(T) against ωB97M-V": {"on_each_member's_sign": {"agree": 3, "disagree": 0}, "on_each_pair's_order": {"agree": 3, "disagree": 0}, "mean_difference": 12.8, "mean_absolute_difference_as_percent_of_the_mean_size": 4.3, "mean_absolute_difference_in_changes_between_members_as_percent_of_their_mean_size": 4.0}}}, {"quantity": "the length of the bond that breaks, in Å", "methods_and_checks": ["Relaxed in PBE0-D3(BJ), in the DFT code. On 33 measured gas-phase bond lengths, PBE0-D3(BJ) is off by a mean of 0.009 Å (0.5%), and passes the marks that were set beforehand."], "members": [{"member": "InH2(OEt) (Z = H)", "PBE0-D3(BJ)": 1.989}, {"member": "InCl2(OEt) (Z = Cl)", "PBE0-D3(BJ)": 1.961}, {"member": "In(OEt)3 (Z = OEt, ethoxo)", "PBE0-D3(BJ)": 1.979}]}]}